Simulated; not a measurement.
{"formula": "SrBi2HfO6", "space_group": "R3", "property": "refractive index and optical absorption", "method": {"name": "r²SCAN by independent particles, moved to HSE06's gap, without excitons, local fields, phonons or spin–orbit coupling", "program": "dft", "known_error": "In our tests on 54 crystals with direct gaps over 1.2 eV, it missed the refractive index measured below the gap by 3% on average, while Abbe numbers were about a quarter too high, and absorption near the edge was often only half the measured."}, "notes": ["The onsets share the error of HSE06's gap. In our tests on 56 compounds of Tl, Pb or Bi, HSE06 without spin–orbit coupling missed the measured gap by 0.5 eV on average, and was usually too wide.", "Coordinates of k are in the reciprocal axes of the conventional cell.", "The remaining notes are on the crystal's structure and ground state.", "With spin–orbit coupling a gap in r²SCAN is usually too narrow, so it needn't be nearer the real one than the gap without."], "caution": "Some of these results are doubtful; see the notes after them.", "structure": {"cell": {"a": 6.015, "c": 15.066}, "sites": [["Bi", "3a", 0, 0, 0], ["Bi", "3a", 0, 0, 0.4995], ["Sr", "3a", 0, 0, 0.7211], ["Hf", "3a", 0, 0, 0.2084], ["O", "9b", 0.0742, 0.4116, 0.7722], ["O", "9b", 0.0733, 0.7348, 0.2654]], "relaxed_in": "r²SCAN", "starting_structure": "a guess, made by putting other elements into a known structure and scaling its cell"}, "values": {"refractive_index_at_long_wavelengths": 2.21, "electronic_permittivity": 4.89, "refractive_index_at_589_nm": 2.29, "refractive_index_at_589_nm_by_polarisation": {"across c": 2.31, "along c": 2.26}, "birefringence_at_long_wavelengths": 0.046, "birefringence_at_589_nm": 0.056, "abbe_number": 20, "onset_of_direct_absorption_at_1_per_μm_eV": 4.25, "onset_above_band_gap_eV": 0.08, "onset_of_direct_absorption_at_10_per_μm_eV": 4.3, "direct_absorption_at_589_nm_per_μm": 0, "efficiency_of_an_ideal_solar_cell_0.5_μm_thick_by_direct_absorption_percent": 0.0}, "ground_state": {"method": "r²SCAN", "program": "dft", "energy_above_hull_meV_per_atom": 103, "magnetic_order": "none"}, "notes_on_the_results": {"notes": ["Every transition is moved up by 0.68 eV, which makes the least direct gap 4.25 eV, as in HSE06. The band gap in HSE06 is 4.17 eV, and without phonons nothing is absorbed between the two.", "The transition across r²SCAN's least direct gap, at a point near k = (0.14, 0.38, 1.05), is allowed: its Kane energy 2|p|²/m is 1.25 eV, as a mean over polarisations (1.8 across c and 0.10 along c).", "The polarisations' onsets lie close together: their spread, from where one reaches 1 per μm to where all do, is 0.03 eV.", "Up to 11 eV, the mean ε₂, smoothed, has peaks of 4.8 at 5.3 eV and 8.7 at 6.4 eV.", "Spin–orbit coupling, which is left out, narrows the least direct gap by 0.73 eV, and may move the onsets by as much.", "The remaining notes are on the crystal's structure and ground state.", "The crystal's relaxation moved far from the starting structure.", "Without spin–orbit coupling, a wide gap in r²SCAN of an oxide of Bi is typically within about 10% of the measured edge of absorption."]}, "run_times": {"this_property": ["HSE06 single point with band energies (10 atoms, 3×3×3 k-mesh, bands at 6 k-points): 20 s on 16 vCPUs (AMD EPYC).", "r²SCAN single point with independent-particle optics, 2 runs (10 atoms, 5×5×5 k-mesh): 27 s (1 k-point for the optics, 29 empty bands) and 6.3 min (43 empty bands) on 4 vCPUs (AMD EPYC).", "Together these used 32 vCPU-minutes."]}}